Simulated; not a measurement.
{"formula": "La6Fe2Au", "space_group": "Immm", "property": "Bader charges", "method": {"name": "r²SCAN, with Bader's analysis of the density", "program": "our DFT code", "known_error": "In our tests on over 100 crystals, our DFT code's and VASP's mean charges of an element differed by 0.01 e in the median, and by about 0.3 e at most, in perchlorates, where our DFT code's match a calculation with all the electrons."}, "notes": ["Sites are numbered by element in the order of the structure's list, and are given only where an element's atoms differ by 0.05 e or more.", "A Bader charge is not an oxidation state: in a salt it's usually smaller, and in an alloy it also counts how the atoms share the space.", "Our own script averages the atoms' charges, and gives any maximum of the density on a bond between two like atoms of a non-metal or metalloid to those atoms.", "Electrons between the atoms, as in an electride, count as an atom's unless the density has a maximum there.", "The values leave out spin–orbit coupling.", "The remaining notes are on the crystal's structure and ground state.", "r²SCAN puts the magnetic metals Cr, Fe and Co too low in energy beside many of their compounds, so one that has been made can seem unstable, most of all where that element is among its competing phases.", "r²SCAN can give a metal moments that are too large, or that the real one lacks, and can choose the wrong order."], "caution": "The crystal's structure or ground state is in some doubt; see the notes after the results.", "structure": {"cell": {"a": 9.771, "b": 10.341, "c": 10.409}, "sites": [["La", "8l", 0, 0.2845, 0.2026], ["La", "8m", 0.2262, 0, 0.1771], ["La", "8n", 0.3009, 0.3183, 0], ["Fe", "4g", 0, 0.1085, 0], ["Fe", "4i", 0, 0, 0.3833], ["Au", "2b", 0, 0.5, 0.5], ["Au", "2d", 0.5, 0, 0.5]], "relaxed_in": "r²SCAN", "starting_structure": "a guess, made by putting other elements into a known structure and scaling its cell"}, "values": {"mean_charges_e": {"La": 0.76, "Fe": -1.27, "Au": -2.0}, "charges_of_unlike_sites_e": {"La1": 0.6, "La2": 0.83, "La3": 0.84, "Fe1": -1.23, "Fe2": -1.32, "Au1": -2.03, "Au2": -1.97}, "mean_basin_volumes_Å3": {"La": 29.3, "Fe": 24.0, "Au": 39.3}}, "ground_state": {"method": "r²SCAN", "program": "our DFT code", "energy_above_hull_meV_per_atom": 118, "magnetic_order": "antiferromagnetic"}, "notes_on_the_results": {"notes": ["The remaining notes are on the crystal's structure and ground state.", "The crystal's relaxation moved far from the starting structure."]}, "run_times": {"this_property": ["Our DFT code, r²SCAN single point with Bader charges (36 atoms, 96 k-points, spin-polarised): 8.5 min on 16 vCPUs (Intel Xeon)."]}}